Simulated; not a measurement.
{"formula": "KLiV2O6", "space_group": "C2/c", "property": "spin–orbit splittings at the band edges", "method": {"name": "r²SCAN with spin–orbit coupling", "program": "dft", "known_error": "In our tests on 11 semiconductors with no atom heavier than tellurium, r²SCAN's split-off energies were typically 5% under the measured ones (in Carrier and Wei, arXiv:cond-mat/0403409), while its gaps are usually too narrow, and its spin splittings have had only one test against measurement (Sakano et al., arXiv:1205.3005)."}, "notes": ["The bands, and so the gap, were made self-consistent with spin–orbit coupling, with no atom moved.", "The crystal has an inversion, which with time reversal keeps every level twofold, so no band's spins are split.", "Coordinates of k are in the reciprocal axes of the conventional cell.", "The remaining notes are on the crystal's structure and ground state.", "In a chromate or an alkali metal's vanadate, the gap in r²SCAN can be too wide, as four were by 15 to 23% in our tests."], "structure": {"cell": {"a": 10.039, "b": 11.16, "c": 5.823, "beta": 110.45}, "sites": [["K", "4e", 0, 0.1096, 0.25], ["Li", "4e", 0, 0.7795, 0.25], ["V", "8f", 0.183, 0.4199, 0.1745], ["O", "8f", 0.0993, 0.2947, 0.0654], ["O", "8f", 0.1432, 0.1035, 0.7295], ["O", "8f", 0.1438, 0.4702, 0.4382]], "relaxed_in": "r²SCAN", "starting_structure": "a calculated one from the Alexandria database"}, "values": {"r²SCAN_gap_without_the_coupling_eV": 3.38, "r²SCAN_gap_with_the_coupling_eV": 3.38, "valence_top_at": "near k = (0.58, 0, 0.29)", "conduction_bottom_at": "near k = (0.83, 0, −0.08)", "valence_spin_splitting_meV": 0, "valence_spin_splitting_coefficient_α_eV_Å": 0, "conduction_spin_splitting_meV": 0, "conduction_spin_splitting_coefficient_α_eV_Å": 0}, "ground_state": {"method": "r²SCAN", "program": "dft", "energy_above_hull_meV_per_atom": 19, "magnetic_order": "none"}, "notes_on_the_results": {"notes": ["Without the coupling, neither edge is a threefold level that lies clear of the other bands, so no split-off energy is given."]}, "run_times": {"this_property": ["r²SCAN+SOC single point with band energies (20 atoms, 36 k-points, with a search for the band edges over many further k-points): 19 s on 16 vCPUs (Intel Xeon)."]}}